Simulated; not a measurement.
{"formula": "MgAl2C2", "space_group": "P-3m1", "property": "Bader charges", "method": {"name": "r²SCAN, with Bader's analysis of the density", "program": "our DFT code", "known_error": "In our tests on over 100 crystals, our DFT code's and VASP's mean charges of an element differed by 0.01 e in the median, and by about 0.3 e at most, in perchlorates, where our DFT code's match a calculation with all the electrons."}, "notes": ["A Bader charge is not an oxidation state: in a salt it's usually smaller, and in an alloy it also counts how the atoms share the space.", "Our own script averages the atoms' charges, and gives any maximum of the density on a bond between two like atoms of a non-metal or metalloid to those atoms.", "The remaining notes are on the crystal's structure and ground state.", "The gap in r²SCAN is typically 20 to 30% too narrow, by our tests."], "structure": {"cell": {"a": 3.373, "c": 5.784}, "sites": [["Mg", "1a", 0, 0, 0], ["Al", "2d", "1/3", "2/3", 0.3505], ["C", "2d", "1/3", "2/3", 0.7296]], "relaxed_in": "r²SCAN", "starting_structure": "a measured one from the Crystallography Open Database"}, "values": {"mean_charges_e": {"Mg": 1.69, "Al": 2.35, "C": -3.2}, "mean_basin_volumes_Å3": {"Mg": 5.3, "Al": 4.2, "C": 21.6}}, "ground_state": {"method": "r²SCAN", "program": "our DFT code", "energy_above_hull_meV_per_atom": 0, "magnetic_order": "none"}, "run_times": {"this_property": ["Our DFT code, r²SCAN single point with Bader charges (5 atoms, 847 k-points): 4 s on 4 vCPUs (AMD EPYC)."]}}